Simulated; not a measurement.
{"series": "the reactions of one O vacancy (at O129, a vacancy of O) in a stack of monoclinic HfO₂(001) on amorphous SiO₂, by the reagent", "what_changes": "the reagent", "about": "These values are gathered from the members' own records, and the series may have further members that aren't given here. A pair of members is compared in the methods that have both. The methods disagree on it if two put it in opposite orders, each by more than any stated margin, and it's otherwise too close to tell if one is within that margin. Signs are counted likewise. A percentage is null where the mean size is within the margin. Agreement between methods doesn't show that they're right.", "quantities": [{"quantity": "the barrier from the start, in eV", "methods_and_checks": [{"for": ["H that leaves", "a proton that strips its H"], "about": "Plane-wave PAW DFT, with waves that fade out about a cutoff of 510 eV and end at 561, the one k-point (¼, ¼, ¼) and 0.01 eV of Gaussian smearing. A learned potential proposed each route, and r²SCAN and HSE06 each relaxed its ends and its elastic band, unless a member's note says otherwise. The other hybrids are single points on HSE06's path, and the other functionals on r²SCAN's. Each member has its own lowest route, so the partner atoms can differ, as well as what the series changes. A route has a start and an end. Each is this route's own local minimum, with the reactants or the products side by side, and their lowest form can lie well under it. Against 10 measured activation energies of H₂'s reaction with dangling bonds and of the H's loss, with zero-point terms, HSE06 was 0.35 eV off on average (16% of their size). That missed our marks, but beat predicting no change between like cases. The others' mean misses were: HISS 0.36 eV (17%), r²SCAN 0.39 eV (18%). At the Si and Ge of a channel, its barriers counted from H₂ in the gas were on average 0.33 eV too low (21%), and its energies to free an H atom 0.48 eV too high (18%). Some of the measured barriers count from H₂ dissolved in the oxide, which could move that first error by 0.1 eV (6%) either way. Those are all in Si, SiGe, SiC or SiO₂, and no other material's, passivant's or step's energy was checked."}, {"for": ["H₂"], "about": "Plane-wave PAW DFT, with waves that fade out about a cutoff of 510 eV and end at 561, the one k-point (¼, ¼, ¼) and 0.01 eV of Gaussian smearing. A learned potential proposed each route, and r²SCAN and HSE06 each relaxed its ends and its elastic band, unless a member's note says otherwise. The other hybrids are single points on HSE06's path, and the other functionals on r²SCAN's. Each member has its own lowest route, so the partner atoms can differ, as well as what the series changes. A route has a start and an end. Each is this route's own local minimum, with the reactants or the products side by side, and their lowest form can lie well under it. A site alone was relaxed once from the clean stack's structure, with no search for lower forms. Against 10 measured activation energies of H₂'s reaction with dangling bonds and of the H's loss, with zero-point terms, HSE06 was 0.35 eV off on average (16% of their size). That missed our marks, but beat predicting no change between like cases. The others' mean misses were: HISS 0.36 eV (17%), r²SCAN 0.39 eV (18%). At the Si and Ge of a channel, its barriers counted from H₂ in the gas were on average 0.33 eV too low (21%), and its energies to free an H atom 0.48 eV too high (18%). Some of the measured barriers count from H₂ dissolved in the oxide, which could move that first error by 0.1 eV (6%) either way. Those are all in Si, SiGe, SiC or SiO₂, and no other material's, passivant's or step's energy was checked."}], "members": [{"member": "H that leaves", "note": "The step is H in the O vacancy → the vacancy + H on a nearby anion, in a cell of charge +1.", "HSE06": 2.37, "HISS": 2.52, "r²SCAN": 2.42}, {"member": "H₂", "note": "The step is the O vacancy + H₂ → 2 H on its cations. In HSE06 and r²SCAN the start's H₂ is stretched, so it is bound to the site and not free. In HSE06 the start lies under 0.03 eV below the top, and so is hardly a minimum. In r²SCAN the start reacted as it relaxed, so it was relaxed again with Hf43–H268, Hf47–H268 and Hf37–H269 held apart, at about a learned potential's distance. It is no minimum, and energies that count from it depend on that distance. In r²SCAN the program warned that the band's barrier is doubtful. In r²SCAN no point of the path is higher than its start, which stands for the top. The two paths differ in whether Hf47–H269 changes, so some of the functionals' spread may come from that.", "HSE06": 0.01, "HISS": 0.02, "r²SCAN": 0.0, "r²SCAN+rVV10": 0.0, "RPBE": 0.0}, {"member": "a proton that strips its H", "note": "The step is H in the O vacancy + H on a nearby anion → the vacancy + H₂, in a cell of charge +2.", "HSE06": 1.67, "HISS": 1.83, "r²SCAN": 1.54}], "agreement": {"margin": 0.05, "all methods": {"on_each_member's_sign": {"agree": 2, "disagree": 0, "too_close_to_tell": 1}, "on_each_pair's_order": {"agree": 3, "disagree": 0}}, "HISS against HSE06": {"on_each_member's_sign": {"agree": 2, "disagree": 0, "too_close_to_tell": 1}, "on_each_pair's_order": {"agree": 3, "disagree": 0}, "mean_difference": 0.107, "mean_absolute_difference_as_percent_of_the_mean_size": 7.9, "mean_absolute_difference_in_changes_between_members_as_percent_of_their_mean_size": 6.4}, "r²SCAN against HSE06": {"on_each_member's_sign": {"agree": 2, "disagree": 0, "too_close_to_tell": 1}, "on_each_pair's_order": {"agree": 3, "disagree": 0}, "mean_difference": -0.03, "mean_absolute_difference_as_percent_of_the_mean_size": 4.7, "mean_absolute_difference_in_changes_between_members_as_percent_of_their_mean_size": 7.6}}}, {"quantity": "the reverse barrier, in eV", "methods_and_checks": [{"for": ["H that leaves", "a proton that strips its H"], "about": "Plane-wave PAW DFT, with waves that fade out about a cutoff of 510 eV and end at 561, the one k-point (¼, ¼, ¼) and 0.01 eV of Gaussian smearing. A learned potential proposed each route, and r²SCAN and HSE06 each relaxed its ends and its elastic band, unless a member's note says otherwise. The other hybrids are single points on HSE06's path, and the other functionals on r²SCAN's. Each member has its own lowest route, so the partner atoms can differ, as well as what the series changes. A route has a start and an end. Each is this route's own local minimum, with the reactants or the products side by side, and their lowest form can lie well under it. Against 10 measured activation energies of H₂'s reaction with dangling bonds and of the H's loss, with zero-point terms, HSE06 was 0.35 eV off on average (16% of their size). That missed our marks, but beat predicting no change between like cases. The others' mean misses were: HISS 0.36 eV (17%), r²SCAN 0.39 eV (18%). At the Si and Ge of a channel, its barriers counted from H₂ in the gas were on average 0.33 eV too low (21%), and its energies to free an H atom 0.48 eV too high (18%). Some of the measured barriers count from H₂ dissolved in the oxide, which could move that first error by 0.1 eV (6%) either way. Those are all in Si, SiGe, SiC or SiO₂, and no other material's, passivant's or step's energy was checked."}, {"for": ["H₂"], "about": "Plane-wave PAW DFT, with waves that fade out about a cutoff of 510 eV and end at 561, the one k-point (¼, ¼, ¼) and 0.01 eV of Gaussian smearing. A learned potential proposed each route, and r²SCAN and HSE06 each relaxed its ends and its elastic band, unless a member's note says otherwise. The other hybrids are single points on HSE06's path, and the other functionals on r²SCAN's. Each member has its own lowest route, so the partner atoms can differ, as well as what the series changes. A route has a start and an end. Each is this route's own local minimum, with the reactants or the products side by side, and their lowest form can lie well under it. A site alone was relaxed once from the clean stack's structure, with no search for lower forms. Against 10 measured activation energies of H₂'s reaction with dangling bonds and of the H's loss, with zero-point terms, HSE06 was 0.35 eV off on average (16% of their size). That missed our marks, but beat predicting no change between like cases. The others' mean misses were: HISS 0.36 eV (17%), r²SCAN 0.39 eV (18%). At the Si and Ge of a channel, its barriers counted from H₂ in the gas were on average 0.33 eV too low (21%), and its energies to free an H atom 0.48 eV too high (18%). Some of the measured barriers count from H₂ dissolved in the oxide, which could move that first error by 0.1 eV (6%) either way. Those are all in Si, SiGe, SiC or SiO₂, and no other material's, passivant's or step's energy was checked."}], "members": [{"member": "H that leaves", "note": "The step is H in the O vacancy → the vacancy + H on a nearby anion, in a cell of charge +1.", "HSE06": 0.57, "HISS": 0.7, "r²SCAN": 0.46}, {"member": "H₂", "note": "The step is the O vacancy + H₂ → 2 H on its cations. In HSE06 and r²SCAN the start's H₂ is stretched, so it is bound to the site and not free. In HSE06 the start lies under 0.03 eV below the top, and so is hardly a minimum. In r²SCAN the start reacted as it relaxed, so it was relaxed again with Hf43–H268, Hf47–H268 and Hf37–H269 held apart, at about a learned potential's distance. It is no minimum, and energies that count from it depend on that distance. In r²SCAN the program warned that the band's barrier is doubtful. In r²SCAN no point of the path is higher than its start, which stands for the top. The two paths differ in whether Hf47–H269 changes, so some of the functionals' spread may come from that.", "HSE06": 1.37, "HISS": 1.51, "r²SCAN": 1.38, "r²SCAN+rVV10": 1.35, "RPBE": 1.28}, {"member": "a proton that strips its H", "note": "The step is H in the O vacancy + H on a nearby anion → the vacancy + H₂, in a cell of charge +2.", "HSE06": 0.22, "HISS": 0.23, "r²SCAN": 0.2}], "agreement": {"margin": 0.05, "all methods": {"on_each_member's_sign": {"agree": 3, "disagree": 0}, "on_each_pair's_order": {"agree": 3, "disagree": 0}}, "HISS against HSE06": {"on_each_member's_sign": {"agree": 3, "disagree": 0}, "on_each_pair's_order": {"agree": 3, "disagree": 0}, "mean_difference": 0.0933, "mean_absolute_difference_as_percent_of_the_mean_size": 13.0, "mean_absolute_difference_in_changes_between_members_as_percent_of_their_mean_size": 11.3}, "r²SCAN against HSE06": {"on_each_member's_sign": {"agree": 3, "disagree": 0}, "on_each_pair's_order": {"agree": 3, "disagree": 0}, "mean_difference": -0.04, "mean_absolute_difference_as_percent_of_the_mean_size": 6.5, "mean_absolute_difference_in_changes_between_members_as_percent_of_their_mean_size": 10.4}}}, {"quantity": "the reaction energy, in eV", "methods_and_checks": [{"for": ["H that leaves", "a proton that strips its H"], "about": "Plane-wave PAW DFT, with waves that fade out about a cutoff of 510 eV and end at 561, the one k-point (¼, ¼, ¼) and 0.01 eV of Gaussian smearing. A learned potential proposed each route, and r²SCAN and HSE06 each relaxed its ends and its elastic band, unless a member's note says otherwise. The other hybrids are single points on HSE06's path, and the other functionals on r²SCAN's. Each member has its own lowest route, so the partner atoms can differ, as well as what the series changes. A route has a start and an end. Each is this route's own local minimum, with the reactants or the products side by side, and their lowest form can lie well under it. Against 10 measured activation energies of H₂'s reaction with dangling bonds and of the H's loss, with zero-point terms, HSE06 was 0.35 eV off on average (16% of their size). That missed our marks, but beat predicting no change between like cases. The others' mean misses were: HISS 0.36 eV (17%), r²SCAN 0.39 eV (18%). At the Si and Ge of a channel, its barriers counted from H₂ in the gas were on average 0.33 eV too low (21%), and its energies to free an H atom 0.48 eV too high (18%). Some of the measured barriers count from H₂ dissolved in the oxide, which could move that first error by 0.1 eV (6%) either way. Those are all in Si, SiGe, SiC or SiO₂, and no other material's, passivant's or step's energy was checked."}, {"for": ["H₂"], "about": "Plane-wave PAW DFT, with waves that fade out about a cutoff of 510 eV and end at 561, the one k-point (¼, ¼, ¼) and 0.01 eV of Gaussian smearing. A learned potential proposed each route, and r²SCAN and HSE06 each relaxed its ends and its elastic band, unless a member's note says otherwise. The other hybrids are single points on HSE06's path, and the other functionals on r²SCAN's. Each member has its own lowest route, so the partner atoms can differ, as well as what the series changes. A route has a start and an end. Each is this route's own local minimum, with the reactants or the products side by side, and their lowest form can lie well under it. A site alone was relaxed once from the clean stack's structure, with no search for lower forms. Against 10 measured activation energies of H₂'s reaction with dangling bonds and of the H's loss, with zero-point terms, HSE06 was 0.35 eV off on average (16% of their size). That missed our marks, but beat predicting no change between like cases. The others' mean misses were: HISS 0.36 eV (17%), r²SCAN 0.39 eV (18%). At the Si and Ge of a channel, its barriers counted from H₂ in the gas were on average 0.33 eV too low (21%), and its energies to free an H atom 0.48 eV too high (18%). Some of the measured barriers count from H₂ dissolved in the oxide, which could move that first error by 0.1 eV (6%) either way. Those are all in Si, SiGe, SiC or SiO₂, and no other material's, passivant's or step's energy was checked."}], "members": [{"member": "H that leaves", "note": "The step is H in the O vacancy → the vacancy + H on a nearby anion, in a cell of charge +1.", "HSE06": 1.79, "HISS": 1.82, "r²SCAN": 1.96}, {"member": "H₂", "note": "The step is the O vacancy + H₂ → 2 H on its cations. In HSE06 and r²SCAN the start's H₂ is stretched, so it is bound to the site and not free. In HSE06 the start lies under 0.03 eV below the top, and so is hardly a minimum. In r²SCAN the start reacted as it relaxed, so it was relaxed again with Hf43–H268, Hf47–H268 and Hf37–H269 held apart, at about a learned potential's distance. It is no minimum, and energies that count from it depend on that distance. In r²SCAN the program warned that the band's barrier is doubtful. In r²SCAN no point of the path is higher than its start, which stands for the top. The two paths differ in whether Hf47–H269 changes, so some of the functionals' spread may come from that.", "HSE06": -1.37, "HISS": -1.48, "r²SCAN": -1.38, "r²SCAN+rVV10": -1.35, "RPBE": -1.28}, {"member": "a proton that strips its H", "note": "The step is H in the O vacancy + H on a nearby anion → the vacancy + H₂, in a cell of charge +2.", "HSE06": 1.45, "HISS": 1.6, "r²SCAN": 1.34}], "agreement": {"margin": 0.05, "all methods": {"on_each_member's_sign": {"agree": 3, "disagree": 0}, "on_each_pair's_order": {"agree": 3, "disagree": 0}}, "HISS against HSE06": {"on_each_member's_sign": {"agree": 3, "disagree": 0}, "on_each_pair's_order": {"agree": 3, "disagree": 0}, "mean_difference": 0.0233, "mean_absolute_difference_as_percent_of_the_mean_size": 6.3, "mean_absolute_difference_in_changes_between_members_as_percent_of_their_mean_size": 8.2}, "r²SCAN against HSE06": {"on_each_member's_sign": {"agree": 3, "disagree": 0}, "on_each_pair's_order": {"agree": 3, "disagree": 0}, "mean_difference": 0.0167, "mean_absolute_difference_as_percent_of_the_mean_size": 6.3, "mean_absolute_difference_in_changes_between_members_as_percent_of_their_mean_size": 8.9}}}]}